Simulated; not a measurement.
{"formula": "Na3AlF6", "space_group": "P2_1/c", "property": "the electronic and static permittivities, Born charges and optical vibrations at Γ", "method": {"name": "the dielectric response, starting from the crystal as relaxed in LDA", "program": "our DFT code", "run_in": "LDA", "as_run": ["Our DFT code calculated the response to a field and the vibrations at Γ by perturbation theory in LDA, for the relaxed crystal."], "by_quantity": ["birefringence: LDA, of the electrons alone, at long wavelengths; in size", "refractive index: LDA, of the electrons alone, at long wavelengths"], "in_general": "Perturbation theory gives the electronic permittivity and, except in most magnets, the Born charges. Where it can't take the ground state's functional, another stands in. Harmonic vibrations give the ions' part. Against measurements, r²SCAN's electronic permittivity was typically 5% off (HSE06's 2%), at worst 31% high or 66% low, and the top frequency 3%. Across 120 crystals, r²SCAN's static permittivity was typically 4% off below 20, and 21% above. Our DFT code gives the electrons' response and force constants. A repeat uses VASP. Our own scripts take slopes where runs give only forces or Berry phases, impose symmetry and sum rules, find the modes, and apply Gonze and Lee's formulas."}, "notes": ["Our DFT code calculated the response to a field and the vibrations at Γ by perturbation theory in LDA, for the relaxed crystal."], "structure": {"cell": {"a": 5.261, "b": 5.497, "c": 9.18, "beta": 124.5}, "sites": [["Na", "2a", 0, 0, 0], ["Na", "4e", 0.2274, 0.0589, 0.7458], ["Al", "2d", 0.5, 0, 0.5], ["F", "4e", 0.1737, 0.176, 0.4507], ["F", "4e", 0.2654, 0.729, 0.4309], ["F", "4e", 0.3909, 0.0506, 0.2781]], "relaxed_in": "LDA", "starting_structure": "a measured one from the Crystallography Open Database"}, "values": {"electronic_permittivity": 1.95, "static_permittivity": 6.2, "refractive_index": 1.395, "birefringence": 0.002, "lowest_optical_vibration_at_Γ_in_cm⁻¹": 86, "highest_vibration_at_Γ_without_the_longitudinal_shift_in_cm⁻¹": 637, "highest_vibration_at_Γ_with_the_longitudinal_shift_in_cm⁻¹": 693}, "notes_on_the_results": {"notes": ["Electronic permittivity ε∞, with the ions held: 1.95 along b, and from 1.95 to 1.95 in the plane of a and c, with a mean of 1.95. Well below the gap and above the vibrations, the mean gives a refractive index of 1.395, and the birefringence is 0.002.", "Born charges in e, as means over directions: Na1 +1.04, Na2 +1.06, Al +2.68, F1 −0.97 (principal values −1.22, −0.86 and −0.84), F2 −0.98 (principal values −1.25, −0.86 and −0.82), F3 −0.97 (principal values −1.23, −0.86 and −0.81).", "Static permittivity, with the ions free and the cell held: 5.13 along b, and from 5.11 to 8.29 in the plane of a and c, with a mean of 6.17. Of the 4.23 that the ions add to the mean, 1.12 comes from the vibration at 92 cm⁻¹ (kinetic energy 65% F, 22% Na and 13% Al) and 0.52 from that at 182 cm⁻¹ (53% F and 45% Na). The lowest vibration that adds 0.1 or more is at 86 cm⁻¹ (60% F, 26% Na and 14% Al), and adds 0.10. The polar vibrations' mean frequency, weighted by what each adds and taken over inverse squares, is 142 cm⁻¹.", "Optical vibrations at Γ, without the longitudinal shift, run from 86 to 637 cm⁻¹, and number 57. The lowest one's kinetic energy is 60% F, 26% Na and 14% Al, and the highest one's 63% Al and 37% F. With the field that a long polar wave brings, the highest frequency in any direction is 693 cm⁻¹."]}, "run_times": {"this_calculation": ["Our DFT code, LDA DFPT Γ-point phonons, permittivity and Born charges with their ground state (20 atoms, 48 k-points): 73 s on 16 vCPUs (AMD EPYC)."]}}